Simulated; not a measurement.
{"formula": "Ca4LaO(BO3)3", "space_group": "Cm", "property": "point defect", "of": {"defect": "Si on B's site", "site": ["B", "4b", 0.3128, 0.1958, 0.7578]}, "method": {"name": "HSE06 supercell at one k-point, with the atoms held where r²SCAN left them after a search in PBEsol, and corrected for its size", "program": "VASP 6.6.1, with our DFT code for the band gap and the permittivities, and pydefect 0.10.1 for the correction"}, "notes": ["Only the nearest neighbours are listed, so longer bonds may be left out.", "The remaining notes are on the crystal's structure and ground state.", "The gap in r²SCAN is typically 20 to 30% too narrow, by our tests."], "caution": "Some of these results are doubtful; see the notes after them.", "values": {"host_band_gap_eV": 6.06, "stable_charges": [1, -1], "transition_levels": [{"charges": "+1/-1", "above_valence_band_eV": 4.54, "below_conduction_band_eV": 1.52}]}, "structure": {"cell": {"a": 8.147, "b": 16.047, "c": 3.628, "beta": 101.4}, "sites": [["Ca", "4b", 0, 0.1144, 0], ["Ca", "4b", 0.1287, 0.3186, 0.3381], ["La", "2a", 0.3532, 0, 0.6652], ["B", "2a", 0.7412, 0, 0.3764], ["B", "4b", 0.3128, 0.1958, 0.7578], ["O", "2a", 0.1734, 0, 0.0818], ["O", "2a", 0.5683, 0, 0.279], ["O", "4b", 0.1601, 0.1687, 0.5588], ["O", "4b", 0.322, 0.2707, 0.9453], ["O", "4b", 0.326, 0.4252, 0.4247], ["O", "4b", 0.4554, 0.1485, 0.7631]], "relaxed_in": "r²SCAN", "starting_structure": "a measured one from the Crystallography Open Database"}, "ground_state": {"method": "r²SCAN", "program": "our DFT code", "energy_above_hull_meV_per_atom": 1, "magnetic_order": "none"}, "notes_on_the_results": {"notes": ["Charges from +1 to −1 were calculated, in a supercell of 72 atoms whose images lie 9.8 Å apart. There, at one mean-value k-point, away from Γ, VASP relaxed ten defect structures with PBEsol, and then, with r²SCAN, the best at each charge that the defect held. A relaxation stops, often at its first step in the second functional, once it is predicted to gain under 4 meV more in the first or 8 meV in the second, and that gain is counted. One that runs out of steps may have up to 50 meV left. The size correction (after Kumagai and Oba) uses a static permittivity of 8.8 to 14.7 by axis. Of two sites it is on the one that is lowest at a charge of +1, by 1.39 eV in PBEsol. Its other charges were started only there, and on another site its levels may differ.", "VASP then ran HSE06 on three of the defect's structures and on the perfect cell, with the atoms held. Those are the states that were stable in r²SCAN or might become so, and the hybrid hasn't tested any other charge. The valence-band top is the perfect cell's highest level, moved by r²SCAN's step from its k-point to the true top, and the gap of 6.1 eV is HSE06's by our DFT code.", "As the Fermi level rises through the gap, the defect's charge goes from +1 to −1. (+1/−1) lies 4.54 eV above the valence-band top and 1.52 eV below the conduction-band bottom. It takes more than one electron at once (negative U), and there the charge 0 lies 0.62 eV higher.", "Counting from the valence-band top, the study from r²SCAN's energies, in the same gap, has (+1/0) at 4.44 eV; (0/−1) at 4.49 eV. That study's energy at a charge of 0 isn't plain r²SCAN's, whose self-interaction tends to spread a carrier. The trapped electron's energy is taken from its orbital, as calculated in the same structure without that carrier. Not all of that study's levels are settled.", "At a charge of +1, it has 4 O at 1.60 to 1.72 Å, where B had 3 O at 1.38 Å, and lies 0.6 Å off the site, and one O atom has moved 0.9 Å towards the defect's site. At a charge of −1, it has 3 O at 1.67 to 1.71 Å, where B had 3 O at 1.38 Å, and lies 0.3 Å off the site.", "With self-interaction taken out, the study in r²SCAN traps an electron 1.61 eV from the conduction-band bottom, at a charge of 0. Methods can differ by half an eV or more on such a carrier, even on one structure.", "Much of the conduction-band bottom lies on La, whose 4f levels r²SCAN misplaces, so the defect's levels are less sure than usual.", "HSE06 often makes so wide a gap too narrow, by a few tenths of an eV or, in the widest, by over 2 eV, so levels may lie further from one edge or both than is given, and one just inside the true gap may be missed."], "on_the_method": {"known_error": "Twenty donors' levels were 0.13 eV from measured ones on average, but the eight deeper than 0.1 eV were 0.3 off and the worst 1.2."}}, "run_times": {"this_property": ["Our DFT code, r²SCAN single point (18 atoms, 48 k-points): 15 s on 4 vCPUs (AMD EPYC).", "Our DFT code, HSE06 single point (18 atoms, 24 k-points): 41 s on 16 vCPUs (AMD EPYC).", "Our DFT code, r²SCAN single point with band energies (18 atoms, 81 k-points, bands at 4 k-points): 18 s on 4 vCPUs (AMD EPYC).", "Our DFT code, r²SCAN DFPT Γ-point phonons, permittivity and Born charges with their ground state (18 atoms, 48 k-points, further k-points of its own for the field's response): 48 s on 16 vCPUs (AMD EPYC).", "pydefect, finite-size charge corrections, 17 runs: 2 to 4 s each on 4 vCPUs, summing to 46 s.", "Its runs, timed or not, include those on the perfect crystal, and the semilocal search for the defect's structures."]}}